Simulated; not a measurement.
{"formula": "Cs2AgAlCl6", "space_group": "P-3m1", "property": "refractive index and optical absorption", "method": {"name": "r²SCAN+rVV10 by independent particles, moved to HSE06's gap, without excitons, local fields, phonons or spin–orbit coupling", "program": "dft", "known_error": "In our tests on 54 crystals with direct gaps over 1.2 eV, it missed the refractive index measured below the gap by 3% on average, while Abbe numbers were about a quarter too high, and absorption near the edge was often only half the measured."}, "notes": ["The onsets rest on HSE06's gap, which is too narrow in such halides, and leave out excitons, which lower a real edge and so take back part of that error. In our tests on five, that gap lay from 1.5 eV under the measured edge of absorption to 0.3 above it.", "The remaining notes are on the crystal's structure and ground state.", "r²SCAN+rVV10 puts Cu's and Ag's filled d levels too high, so such a compound's gap is typically 1 to 2 eV too narrow, and can close."], "caution": "The crystal's structure or ground state is in some doubt; see the notes after the results.", "values": {"refractive_index_at_long_wavelengths": 1.73, "electronic_permittivity": 3.01, "refractive_index_at_589_nm": 1.76, "refractive_index_at_589_nm_by_polarisation": {"across c": 1.75, "along c": 1.78}, "birefringence_at_long_wavelengths": 0.029, "birefringence_at_589_nm": 0.032, "abbe_number": 47, "onset_of_direct_absorption_at_1_per_μm_eV": 6.23, "onset_above_band_gap_eV": 1.31, "onset_of_direct_absorption_at_10_per_μm_eV": 6.71, "direct_absorption_at_589_nm_per_μm": 0, "efficiency_of_an_ideal_solar_cell_0.5_μm_thick_by_direct_absorption_percent": 0.0}, "structure": {"cell": {"a": 7.08, "c": 6.44}, "sites": [["Cs", "2d", "1/3", "2/3", 0.2431], ["Ag", "1a", 0, 0, 0], ["Al", "1b", 0, 0, 0.5], ["Cl", "6i", 0.1578, 0.8422, 0.7073]], "relaxed_in": "r²SCAN+rVV10", "starting_structure": "a calculated one from the Alexandria database"}, "ground_state": {"method": "r²SCAN+rVV10", "program": "dft", "energy_above_hull_meV_per_atom": 20, "magnetic_order": "none"}, "notes_on_the_results": {"notes": ["Every transition is moved up by 0.89 eV, which makes the least direct gap 4.92 eV, as in HSE06. That is also its band gap.", "The transition across r²SCAN+rVV10's least direct gap, at Γ, is forbidden or nearly so: its Kane energy 2|p|²/m is under 0.01 eV. The first transition at that point whose mean Kane energy is 1 eV or more lies 1.47 eV higher.", "Direct absorption that is under 1 per μm, but can still matter in a thick piece, begins at the least direct gap of 4.92 eV.", "Some polarisation reaches 1 per μm at 6.13 eV, and at 6.27 eV all of them do, a spread of 0.14 eV. By axis, it is first reached at 6.27 eV across c and 6.13 eV along c.", "Up to 12 eV, the mean ε₂, smoothed by 0.1 eV, has peaks of 5.1 at 9.6 eV and 4.8 at 10.1 eV.", "The remaining notes are on the crystal's structure and ground state.", "Another structure of this formula, one from the Materials Project in space group Fm-3m, lies 16 meV per atom below the crystal."]}, "run_times": {"this_property": ["HSE06 single point with band energies (10 atoms, 3×3×3 k-mesh, bands at 4 k-points): 11 s on 16 vCPUs (Intel Xeon).", "r²SCAN+rVV10 single point with independent-particle optics (10 atoms, 80 k-points, 92 bands, k·p interpolation between the k-points): 63 s on 4 vCPUs (Intel Xeon).", "r²SCAN+rVV10 single point with independent-particle optics (10 atoms, 80 k-points, 1 k-point for the optics, 25 empty bands): 27 s on 4 vCPUs (Intel Xeon).", "Together these used 8.9 vCPU-minutes."]}}